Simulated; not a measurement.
{"formula": "SrLa2S2F4", "space_group": "I4/mmm", "property": "quasiparticle band gap", "method": {"name": "G₀W₀ from r²SCAN, without phonons or spin–orbit coupling, but for the values that name the coupling", "program": "dft", "known_error": "In our tests on 44 semiconductors without heavy atoms, none an oxide, G₀W₀ from r²SCAN missed the measured band gap by 0.15 eV on average, and was more often too wide."}, "notes": ["For the gap with spin–orbit coupling, each band edge is moved as the coupling moves it in r²SCAN.", "Excitons absorb light below this gap: by some tens of meV in a covalent semiconductor, by up to several tenths of an eV in an oxide, and by 1 to 4 eV where molecular ions or separate groups, such as NO₂⁻ or VO₄³⁻, hold them.", "The DFT code gives the quasiparticle levels, and our own scripts extrapolate them in plane waves and k-points and interpolate them onto a denser mesh of k-points.", "Coordinates of k are in the reciprocal axes of the conventional cell."], "values": {"band_gap_eV": 3.63, "gap_type": "direct, or nearly so", "valence_top_at": "zone-boundary point k = (0, 0, 1)", "conduction_bottom_at": "zone-boundary point k = (0, 0, 1)", "least_direct_gap_eV": 3.63, "numerical_error_eV": 0.07, "quasiparticle_weight_at_valence_top": 0.78, "quasiparticle_weight_at_conduction_bottom": 0.81, "gap_between_the_same_states_in_r²SCAN_eV": 2.23, "gap_between_the_same_states_with_bare_exchange_eV": 9.5, "band_gap_with_spin_orbit_eV": 3.58, "least_direct_gap_with_spin_orbit_eV": 3.58}, "structure": {"cell": {"a": 4.062, "c": 19.747}, "sites": [["Sr", "2a", 0, 0, 0], ["La", "4e", 0, 0, 0.345], ["S", "4e", 0, 0, 0.1966], ["F", "8g", 0, 0.5, 0.0726]], "relaxed_in": "r²SCAN", "starting_structure": "a calculated one, made by putting other elements into a structure from the Materials Project or the Crystallography Open Database and relaxing it with the learned potential PET-OMat"}, "ground_state": {"method": "r²SCAN", "program": "dft", "energy_above_hull_meV_per_atom": 1, "band_gap_eV": 2.23, "magnetic_order": "none"}, "notes_on_the_results": {"notes": ["Other k-points, in another valley or along a flat band, lie so near an edge in energy that whether the gap is direct is too close to tell. Taken at face value, the valence band is about as high at Γ as at the zone-boundary point k = (0, 0, 1).", "On 72 k-points, with the screening and the empty bands cut off at 100 eV, G₀W₀'s gap is an unconverged 3.53 eV. Extrapolating the mesh, from 36 and 72 points, changes that by −0.05 eV. Extrapolating the basis, by runs with harder PAW files and cutoffs of up to 260 eV on a coarser mesh, and by a remainder that is fitted to higher cutoffs in small cells, changes it by +0.15 eV. The numerical error is about ±0.07 eV, mostly from the basis."]}, "run_times": {"this_property": ["G₀W₀@r²SCAN quasiparticle energies with their ground state, 4 runs (9 atoms): from 26 s (16 k-points, 406 bands, 100 eV screening cutoff) to 2.1 min (16 k-points, 820 bands, 165 eV screening cutoff) on 4 vCPUs (Intel Xeon), summing to 4.1 min.", "G₀W₀@r²SCAN quasiparticle energies with their ground state, 2 runs (9 atoms): 32 s (72 k-points, 406 bands, 100 eV screening cutoff) and 1.8 min (16 k-points, 1,587 bands, 260 eV screening cutoff) on 16 vCPUs (Intel Xeon).", "r²SCAN single point with band energies (9 atoms, 64 k-points, bands at 10 k-points): 8 s on 4 vCPUs (Intel Xeon).", "r²SCAN+SOC single point with band energies (9 atoms, 64 k-points, with a search for the band edges over many further k-points): 10 s on 16 vCPUs (Intel Xeon).", "Together these used 57 vCPU-minutes."]}}